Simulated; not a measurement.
{"formula": "Co3Zn2Ga2", "space_group": "R-3m", "property": "magnetic ground state among collinear orders", "method": {"name": "r²SCAN", "program": "dft", "known_error": "On metals of V to Ni other than oxides and halides in our tests, it told rightly whether a magnet has a net moment or is an antiferromagnet in 82 of 96, made strong magnets' net moments 14% too large on average, and gave moments to 13 of 22 that have no magnetic order. Its competing phases and elements may have used any of our builds. Put on one zero, their energies agreed within 0.13 meV per atom in nine of ten, but about one magnetic run in fifty ended in another state."}, "notes": ["The moments are spins alone, and a site's is that within a sphere whose radius is about 0.4 of its atom's shortest bond.", "A label such as Co1 counts that element's sites, in the structure's order.", "r²SCAN puts the magnetic metals Cr, Fe and Co too low in energy beside many of their compounds, so one that has been made can seem unstable, most of all where that element is among its competing phases.", "Plain r²SCAN's moments in the antiferromagnetic metals that we tested were about right where the measured ones are large, but 1 to 2 μB too high where those are about 2 μB or less. Plain r²SCAN also gives moments, small or large, to many metals that have no magnetic order."], "caution": "Some of these results are doubtful; see the notes after them.", "structure": {"cell": {"a": 4.006, "c": 19.464}, "sites": [["Co", "3a", 0, 0, 0], ["Co", "6c", 0, 0, 0.2554], ["Zn", "6c", 0, 0, 0.13], ["Ga", "6c", 0, 0, 0.3817]], "relaxed_in": "r²SCAN", "starting_structure": "a calculated one from the Alexandria database"}, "values": {"magnetic_order": "antiferromagnetic", "kind_of_order_is_decided_in_this_method": true, "net_moment_μB_per_formula_unit": 0.0, "site_moments_μB": {"Co1": [0.3, -0.3], "Co2": [1.08, -1.08]}, "list_of_orders": [{"order": "the ground state's order (spins opposed in 1/3 of the Co1–Co2 pairs at 2.76 Å, 2/3 of the Co2–Co2 pairs at 3.80 Å and 2/3 at 4.18 Å)", "energy_meV_per_magnetic_atom": -13.3}, {"order": "parallel spins", "energy_meV_per_magnetic_atom": 0}, {"order": "spins opposed in none of the Co2–Co2 pairs at 3.80 Å and all at 4.18 Å (1.1 μB on only 2/3 of the Co)", "energy_meV_per_magnetic_atom": 2.2}]}, "ground_state": {"method": "r²SCAN", "program": "dft", "energy_above_hull_meV_per_atom": 132}, "notes_on_the_results": {"notes": ["By their coarse meshes of k-points, the list's energies can be several meV off.", "Spins are opposed in 2/3 of the Co2–Co2 pairs at 3.81 Å and in 2/3 at 4.01 Å. The spins form alternating (110) layers, 2.0 Å apart.", "This is the lowest state found from 11 collinear starts. The list's distances and energies, per magnetic atom, are from rougher runs with fewer k-points, on the structure relaxed from parallel spins. With the two compared states relaxed and with the full k-points, this state lies 16.5 meV per magnetic atom below parallel spins. The list leaves out further states, from +5.2 up. The atoms that count as magnetic here are 2/3 of the Co.", "In its magnetic order, a distortion shifts atoms by up to 0.01 Å, which is averaged out in the structure that is given."]}}